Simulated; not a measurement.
{"formula": "Au3SnP7", "space_group": "P2_1/m", "property": "point defect", "of": {"defect": "Ge on P's site", "site": ["P", "2e", 0.2635, 0.25, 0.7146]}, "method": {"name": "HSE06 supercell at one k-point, with the atoms held where r²SCAN left them after a search in PBEsol, and corrected for its size", "program": "VASP 6.6.1, with our DFT code for the band gap and the permittivities, and pydefect 0.10.1 for the correction"}, "notes": ["Only the nearest neighbours are listed, so longer bonds may be left out.", "A shallow level's depth isn't the hybrid's own, since the model takes its mass and permittivity from the study in r²SCAN."], "caution": "Some of these results are doubtful; see the notes after them.", "structure": {"cell": {"a": 6.331, "b": 11.06, "c": 6.449, "beta": 108.72}, "sites": [["Au", "2e", 0.0715, 0.25, 0.3157], ["Au", "4f", 0.3146, 0.6, 0.6881], ["Sn", "2e", 0.69, 0.25, 0.9585], ["P", "2e", 0.2635, 0.25, 0.7146], ["P", "4f", 0.1653, 0.0788, 0.8337], ["P", "4f", 0.2004, 0.5882, 0.2908], ["P", "4f", 0.2812, 0.0917, 0.195]], "relaxed_in": "r²SCAN", "starting_structure": "a calculated one from the Materials Project"}, "values": {"host_band_gap_eV": 0.47, "stable_charges": [0, -1], "transition_levels": [{"charges": "0/-1", "above_valence_band_eV": 0.02, "below_conduction_band_eV": 0.46, "kind": "shallow acceptor"}]}, "ground_state": {"method": "r²SCAN", "program": "our DFT code", "energy_above_hull_meV_per_atom": 0, "magnetic_order": "none"}, "notes_on_the_results": {"notes": ["Charges from +1 to −1 were calculated, in a supercell of 66 atoms whose images lie 10.4 Å apart. There, at one mean-value k-point, away from Γ, VASP relaxed ten defect structures with PBEsol, and then, with r²SCAN, the best at each charge that the defect held. A relaxation stops, often at its first step in the second functional, once it is predicted to gain under 4 meV more in the first or 8 meV in the second, and that gain is counted. One that runs out of steps may have up to 50 meV left. The size correction (after Kumagai and Oba) uses a static permittivity of 16.7 to 19.2 by axis, from our DFT code's perturbation theory with r²SCAN. That functional gives this crystal a direct gap of only 0.41 eV, so the permittivity is a rough one, from a coarse k-mesh that avoids the points of high symmetry. Of three sites it is on the one that is lowest at a charge of −1, by 0.15 and 0.27 eV in PBEsol. Its other charges were started only there, and on another site its levels may differ. Of the four sites that P has, only three were calculated.", "VASP then ran HSE06 on two of the defect's structures and on the perfect cell, with the atoms held. Those are the states that were stable in r²SCAN or might become so, and the hybrid hasn't tested any other charge. The valence-band top is the perfect cell's highest level, moved by r²SCAN's step from its k-point to the true top, and the gap of 0.5 eV is HSE06's by our DFT code. These values leave out spin–orbit coupling, which widens the ground state's gap by 0.02 eV.", "As the Fermi level rises through the gap, the defect's charge goes from 0 to −1. (0/−1) is shallow: no deeper state of its hole was found, and a hydrogen-like model with a calculated band mass of 0.38 free-electron masses binds it by roughly 0.017 eV. No positive state was found to be stable in the gap.", "Counting from the valence-band top, the study from r²SCAN's energies, in the same gap, has (0/−1) shallow, about 0.017 eV from the valence-band top by a hydrogen-like model.", "At a charge of −1, it has 2 P at 2.34 Å, 1 Au at 2.49 Å and 1 Sn at 2.65 Å, where P had 2 P at 2.21 Å, 1 Au at 2.47 Å and 1 Sn at 2.65 Å.", "In HSE06 some of the charge is in a band at a charge of 0, so that state is left out.", "These further numbers aren't settled. A state at a charge of 0 isn't counted, since some of the charge is in a band. If it is counted, then by HSE06's own states, at 0 and −1, (0/−1) lies 0.14 eV inside the valence band. The energy of so spread a hole depends on the cell. At its one k-point, the perfect crystal's highest filled level lies 0.41 eV below the valence-band top, and the hole gains up to 0.10 eV by exchange with itself.", "The remaining notes are on the crystal's structure and ground state.", "In r²SCAN, a gap as narrow as this crystal's is often half the real one, or less."], "on_the_method": {"known_error": "Only two deep acceptors' levels were checked, which were 0.06 and 0.13 eV deeper than measured."}}, "run_times": {"this_property": ["Our DFT code, r²SCAN single point (22 atoms, 24 k-points): 18 s on 4 vCPUs (AMD EPYC).", "Our DFT code, HSE06 single point with band energies, 3 runs (22 atoms, 40 k-points): from 3.0 min (bands at 4 k-points) to 4.3 min (bands at 10 k-points) on 32 vCPUs (AMD EPYC), summing to 12 min.", "Our DFT code, r²SCAN single point with band energies (22 atoms, 48 k-points, bands at 4 k-points): 10 s on 16 vCPUs (AMD EPYC).", "Our DFT code, r²SCAN DFPT permittivity and Born charges with their ground state (22 atoms, 18 k-points): 3.5 min on 16 vCPUs (AMD EPYC).", "Our DFT code, r²SCAN DFPT Γ-point phonons with their ground state (22 atoms, 18 k-points): 26 min on 16 vCPUs (AMD EPYC).", "pydefect, finite-size charge corrections, 10 runs: 2 s each on 4 vCPUs, summing to 20 s.", "Its runs, timed or not, include those on the perfect crystal, and the semilocal search for the defect's structures."]}}